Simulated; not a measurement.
{"formula": "V2W5Cr", "space_group": "Pbam", "property": "magnetic ground state among collinear orders", "method": {"name": "r²SCAN", "program": "dft", "known_error": "On metals of V to Ni other than oxides and halides in our tests, it told rightly whether a magnet has a net moment or is an antiferromagnet in 82 of 96, made strong magnets' net moments 14% too large on average, and gave moments to 13 of 22 that have no magnetic order. Its competing phases and elements may have used any of our builds. Put on one zero, their energies agreed within 0.13 meV per atom in nine of ten, but about one magnetic run in fifty ended in another state."}, "notes": ["The moments are spins alone, and a site's is that within a sphere whose radius is about 0.4 of its atom's shortest bond.", "A label such as W1 counts that element's sites, in the structure's order.", "The values with spin–orbit coupling rest on a further run, with no atom moved and the spins started along c. All the others leave it out.", "r²SCAN puts the magnetic metals Cr, Fe and Co too low in energy beside many of their compounds, so one that has been made can seem unstable, most of all where that element is among its competing phases.", "Plain r²SCAN's moments in the antiferromagnetic metals that we tested were about right where the measured ones are large, but 1 to 2 μB too high where those are about 2 μB or less. Plain r²SCAN also gives moments, small or large, to many metals that have no magnetic order."], "caution": "Some of these results are doubtful; see the notes after them.", "structure": {"cell": {"a": 6.177, "b": 12.342, "c": 3.096}, "sites": [["V", "4g", 0.2488, 0.1239, 0], ["W", "2b", 0, 0, 0.5], ["W", "4g", 0.2404, 0.378, 0], ["W", "4h", 0.0062, 0.7496, 0.5], ["Cr", "2d", 0, 0.5, 0.5]], "relaxed_in": "r²SCAN", "starting_structure": "a calculated one from the Alexandria database"}, "values": {"magnetic_order": "antiferromagnetic", "kind_of_order_is_decided_in_this_method": true, "net_moment_μB_per_formula_unit": 0.0, "site_moments_μB": {"V": [0.36, -0.36], "W1": [0.1, -0.1], "W2": [0.11, -0.11], "Cr": [0.83, -0.83]}, "with_spin_orbit": {"sizes_of_spin_moments_μB": {"V": 0.32, "Cr": 0.75}}, "without_it_on_the_same_k_points": {"sizes_of_spin_moments_μB": {"V": 0.34, "Cr": 0.78}}, "list_of_orders": [{"order": "the ground state's order (spins opposed in all of the Cr–V pairs at 2.67 Å)", "energy_meV_per_magnetic_atom": -9.4}, {"order": "no moments", "energy_meV_per_magnetic_atom": 0}]}, "ground_state": {"method": "r²SCAN", "program": "dft", "energy_above_hull_meV_per_atom": 67}, "notes_on_the_results": {"notes": ["By their coarse meshes of k-points, the list's energies can be several meV off.", "Spins are parallel out to 6.19 Å, and opposed in half of the Cr–Cr pairs at 6.90 Å and in all at 7.56 Å. The spins form alternating (010) layers, 6.2 Å apart. DFT often gives a metal weak moments that the real one lacks, so this one's may not be real.", "This is the lowest state found from 15 collinear starts. The list's distances and energies, per Cr, are from rougher runs with fewer k-points, on the structure relaxed from parallel spins. With the two compared states relaxed and with the full k-points, this state lies 7.4 meV per Cr below the state without moments."]}}